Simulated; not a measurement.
{"material": "CuPd(110) on V-ended VB₂(0001) (aluminium diboride structure)", "family": "metal films on borides", "design": {"metal": "CuPd(110)", "substrate": "VB2(0001):V"}, "interface": "CuPd(110) on V-ended VB₂(0001) (aluminium diboride structure)", "metal_structure": "caesium chloride", "model": "A clean film on a clean face, at 0 K. It is strained to a common cell with at least six of its atoms to a layer, and never to a smaller one or a multiple of that, even where the two lattices match, so it usually meets the face at many different sites. The work of adhesion is the work to part them, or twice the metal's surface energy if that is less. The contact angle follows from it by the Young–Dupré equation.", "method": "r²SCAN+rVV10 with PAW at 450 eV, in the DFT code. The learned potential PET-MAD searched for the face's reconstruction and the film's placing, and DFT relaxed the lowest that it found, with the ceramic's lower half held and the film's outer layers rigid. There is no dipole correction. Each material's crystal and surface energy, and an insulator's band edges, were calculated once beforehand, and aren't among this design's timed runs.", "check_against_measurements": {"summary": "The work of adhesion was compared with published wetting, mostly read at second hand (Samsonov 1973, Passerone 2006 and 2007, and others). Nearly all is of liquid drops, whose works were divided by 0.78, the median ratio of the liquids' measured tensions to the calculated surface energies. On 18 pairs, changes were 1.21 J/m² off, against 1.36 for predicting none. All 18 were calculated to wet fully, though 13 were measured at over 90°, perhaps on oxidised faces. Each value is then twice the metal's surface energy, whatever the substrate. With one disputed pair, Cu on TiB₂, the method is no better than predicting no change. The height is unchecked. Those pairs are all on TiB₂, ZrB₂ and HfB₂, so the other borides are unchecked, as are films of Sb, Bi and compounds.", "properties": {"work of adhesion": {"bar": "missed, with an error in a change of 1.21 J/m² where at most 0.45 was allowed, and 55% of signs right where 80% were needed", "least_change_taken_as_resolved": "1.3 J/m²"}}}, "warnings": ["The film is perfectly ordered, and none of its elements is let gather at a face. Its contact angle is only formal."], "work_of_adhesion_J_per_m2": 3.9, "work_to_part_J_per_m2": 4.56, "work_to_part_before_sides_relax_J_per_m2": 4.79, "work_to_part_by_PET_MAD_J_per_m2": 4.26, "given_back_as_sides_relax_J_per_m2": {"film": 0.15, "ceramic": 0.08}, "contact_angle_degrees": 0, "metal_surface_energy_J_per_m2": 1.95, "ceramic_surface_energy_mean_of_both_faces_J_per_m2": 3.79, "first_layer_above_highest_ceramic_atom_angstrom": 2.08, "first_layer_to_nearest_ceramic_atom": {"Cu–B": {"least_angstrom": 3.49, "mean_angstrom": 3.53, "film_atoms": 6, "film_atoms_near_the_least": 6, "near_means_within_angstrom": 0.35}, "Cu–V": {"least_angstrom": 2.4, "mean_angstrom": 2.5, "film_atoms": 6, "film_atoms_near_the_least": 6, "near_means_within_angstrom": 0.35}, "Pd–B": {"least_angstrom": 3.48, "mean_angstrom": 3.55, "film_atoms": 6, "film_atoms_near_the_least": 6, "near_means_within_angstrom": 0.35}, "Pd–V": {"least_angstrom": 2.38, "mean_angstrom": 2.43, "film_atoms": 6, "film_atoms_near_the_least": 6, "near_means_within_angstrom": 0.35}}, "in_the_top_angstrom_of_a_cell_of_the_bare_face": "1 V", "area_angstrom2": 77.1, "film_principal_strains": [0.0266, 0.0059], "angle_as_laid_between_film_shortest_in_plane_bond_and_face_shortest_repeat_degrees": 19.1, "k_mesh": [5, 2, 1], "crystals": ["CuPd is indexed in Pm-3m, with a = 2.966 Å, as DFT relaxed it. It started from the Crystallography Open Database's entry 9008813, which PET-MAD relaxed first."], "structure_relaxed_by_PET_MAD": {"cell_angstrom": [[0.0, 5.167, 0.0], [-14.917, 0.0, 0.0], [0.0, 0.0, 26.889]], "elements": ["B", "B", "B", "B", "B", "B", "B", "B", "B", "B", "B", "B", "B", "B", "B", "B", "B", "B", "B", "B", "V", "V", "V", "V", "V", "V", "V", "V", "V", "V", "B", "B", "B", "B", "B", "B", "B", "B", "B", "B", "B", "B", "B", "B", "B", "B", "B", "B", "B", "B", "V", "V", "V", "V", "V", "V", "V", "V", "V", "V", "B", "B", "B", "B", "B", "B", "B", "B", "B", "B", "B", "B", "B", "B", "B", "B", "B", "B", "B", "B", "V", "V", "V", "V", "V", "V", "V", "V", "V", "V", "Pd", "Pd", "Pd", "Pd", "Pd", "Pd", "Cu", "Cu", "Cu", "Cu", "Cu", "Cu", "Pd", "Pd", "Pd", "Pd", "Pd", "Pd", "Cu", "Cu", "Cu", "Cu", "Cu", "Cu", "Pd", "Pd", "Pd", "Pd", "Pd", "Pd", "Cu", "Cu", "Cu", "Cu", "Cu", "Cu", "Pd", "Pd", "Pd", "Pd", "Pd", "Pd", "Cu", "Cu", "Cu", "Cu", "Cu", "Cu"], "positions_angstrom": [[-11.934, 1.723, 5.5], [-13.425, 4.307, 5.5], [-8.95, 1.723, 5.5], [-10.442, 4.307, 5.5], [-5.967, 1.723, 5.5], [-7.458, 4.307, 5.5], [-2.983, 1.723, 5.5], [-4.475, 4.307, 5.5], [0.0, 1.723, 5.5], [-1.492, 4.307, 5.5], [-10.442, 0.862, 5.5], [-11.934, 3.446, 5.5], [-7.458, 0.862, 5.5], [-8.95, 3.446, 5.5], [-4.475, 0.862, 5.5], [-5.967, 3.446, 5.5], [-1.492, 0.862, 5.5], [-2.983, 3.446, 5.5], [-13.425, 0.862, 5.5], [-14.917, 3.446, 5.5], [-11.934, 0.0, 7.028], [-13.426, 2.584, 7.028], [-8.95, 0.0, 7.028], [-10.442, 2.584, 7.028], [-5.967, 0.0, 7.028], [-7.459, 2.584, 7.028], [-2.984, 0.0, 7.028], [-4.475, 2.584, 7.028], [-0.0, 0.0, 7.028], [-1.492, 2.584, 7.028], [-11.934, 1.722, 8.507], [-13.425, 4.306, 8.507], [-8.95, 1.722, 8.507], [-10.442, 4.306, 8.507], [-5.967, 1.722, 8.507], [-7.459, 4.306, 8.507], [-2.983, 1.722, 8.507], [-4.475, 4.306, 8.507], [0.0, 1.722, 8.507], [-1.492, 4.306, 8.507], [-10.442, 0.861, 8.507], [-11.934, 3.445, 8.507], [-7.459, 0.861, 8.507], [-8.95, 3.445, 8.507], [-4.475, 0.861, 8.507], [-5.967, 3.445, 8.507], [-1.492, 0.861, 8.507], [-2.983, 3.445, 8.507], [-13.425, 0.861, 8.507], [-0.0, 3.445, 8.507], [-11.931, -0.004, 10.003], [-13.426, 2.576, 10.005], [-8.949, 0.0, 10.005], [-10.442, 2.582, 10.003], [-5.967, 0.005, 10.003], [-7.456, 2.587, 10.003], [-2.983, 0.006, 10.002], [-4.472, 2.592, 10.004], [0.002, -0.005, 10.002], [-1.491, 2.584, 10.005], [-11.936, 1.708, 11.572], [-13.421, 4.285, 11.561], [-8.953, 1.726, 11.559], [-10.432, 4.305, 11.509], [-5.956, 1.74, 11.539], [-7.46, 4.304, 11.55], [-2.975, 1.736, 11.533], [-4.479, 4.331, 11.549], [-0.003, 1.707, 11.532], [-1.491, 4.308, 11.549], [-10.437, 0.866, 11.551], [-11.941, 3.429, 11.538], [-7.465, 0.864, 11.51], [-8.944, 3.444, 11.558], [-4.476, 0.884, 11.559], [-5.96, 3.461, 11.571], [-1.49, 0.862, 11.548], [-2.977, 3.462, 11.532], [-13.418, 0.838, 11.552], [-0.005, 3.433, 11.534], [-11.86, 5.113, 12.954], [-13.499, 2.53, 12.954], [-8.945, 5.167, 12.97], [-10.465, 2.64, 12.947], [-6.032, 5.22, 12.952], [-7.431, 2.531, 12.949], [-2.993, 5.198, 12.936], [-4.395, 2.638, 12.952], [0.011, 5.139, 12.938], [-1.488, 2.584, 12.98], [-2.952, 1.538, 15.048], [-14.904, 3.638, 15.046], [-4.991, -0.398, 15.066], [-10.042, 1.609, 15.093], [-7.814, 3.558, 15.105], [-12.861, 0.394, 15.082], [-5.49, 2.231, 15.072], [-2.502, 4.049, 15.087], [-7.553, 0.888, 15.062], [-12.367, 2.927, 15.062], [-10.306, 4.278, 15.066], [-15.35, 1.131, 15.092], [-3.965, 3.318, 17.174], [-1.488, 0.025, 17.188], [-6.49, 1.707, 17.271], [-11.403, 3.502, 17.268], [-8.934, 0.011, 17.187], [-13.901, 1.866, 17.177], [-4.017, 0.751, 17.222], [-1.469, 2.61, 17.092], [-6.427, 4.295, 17.183], [-11.433, 0.911, 17.183], [-8.95, 2.598, 17.212], [-13.885, 4.439, 17.232], [-2.723, 1.736, 19.292], [-15.154, 3.458, 19.292], [-5.209, 0.013, 19.292], [-10.181, 1.736, 19.292], [-7.695, 3.458, 19.292], [-12.668, 0.013, 19.292], [-5.209, 2.597, 19.292], [-2.723, 4.319, 19.292], [-7.695, 0.874, 19.292], [-12.668, 2.597, 19.292], [-10.181, 4.319, 19.292], [-15.154, 0.874, 19.292], [-3.966, 3.458, 21.389], [-1.48, 0.013, 21.389], [-6.452, 1.736, 21.389], [-11.424, 3.458, 21.389], [-8.938, 0.013, 21.389], [-13.911, 1.736, 21.389], [-3.966, 0.874, 21.39], [-1.48, 2.597, 21.39], [-6.452, 4.319, 21.39], [-11.424, 0.874, 21.39], [-8.938, 2.597, 21.39], [-13.911, 4.319, 21.39]]}, "structure_relaxed_by_DFT": {"cell_angstrom": [[0.0, 5.167, 0.0], [-14.917, 0.0, 0.0], [0.0, 0.0, 26.889]], "elements": ["B", "B", "B", "B", "B", "B", "B", "B", "B", "B", "B", "B", "B", "B", "B", "B", "B", "B", "B", "B", "V", "V", "V", "V", "V", "V", "V", "V", "V", "V", "B", "B", "B", "B", "B", "B", "B", "B", "B", "B", "B", "B", "B", "B", "B", "B", "B", "B", "B", "B", "V", "V", "V", "V", "V", "V", "V", "V", "V", "V", "B", "B", "B", "B", "B", "B", "B", "B", "B", "B", "B", "B", "B", "B", "B", "B", "B", "B", "B", "B", "V", "V", "V", "V", "V", "V", "V", "V", "V", "V", "Pd", "Pd", "Pd", "Pd", "Pd", "Pd", "Cu", "Cu", "Cu", "Cu", "Cu", "Cu", "Pd", "Pd", "Pd", "Pd", "Pd", "Pd", "Cu", "Cu", "Cu", "Cu", "Cu", "Cu", "Pd", "Pd", "Pd", "Pd", "Pd", "Pd", "Cu", "Cu", "Cu", "Cu", "Cu", "Cu", "Pd", "Pd", "Pd", "Pd", "Pd", "Pd", "Cu", "Cu", "Cu", "Cu", "Cu", "Cu"], "positions_angstrom": [[-11.934, 1.723, 5.5], [-13.425, 4.307, 5.5], [-8.95, 1.723, 5.5], [-10.442, 4.307, 5.5], [-5.967, 1.723, 5.5], [-7.458, 4.307, 5.5], [-2.983, 1.723, 5.5], [-4.475, 4.307, 5.5], [0.0, 1.723, 5.5], [-1.492, 4.307, 5.5], [-10.442, 0.862, 5.5], [-11.934, 3.446, 5.5], [-7.458, 0.862, 5.5], [-8.95, 3.446, 5.5], [-4.475, 0.862, 5.5], [-5.967, 3.446, 5.5], [-1.492, 0.862, 5.5], [-2.983, 3.446, 5.5], [-13.425, 0.862, 5.5], [-14.917, 3.446, 5.5], [-11.934, 0.0, 7.028], [-13.426, 2.584, 7.028], [-8.95, 0.0, 7.028], [-10.442, 2.584, 7.028], [-5.967, 0.0, 7.028], [-7.459, 2.584, 7.028], [-2.984, 0.0, 7.028], [-4.475, 2.584, 7.028], [-0.0, 0.0, 7.028], [-1.492, 2.584, 7.028], [-11.934, 1.722, 8.507], [-13.425, 4.306, 8.507], [-8.95, 1.722, 8.507], [-10.442, 4.306, 8.507], [-5.967, 1.722, 8.507], [-7.459, 4.306, 8.507], [-2.983, 1.722, 8.507], [-4.475, 4.306, 8.507], [0.0, 1.722, 8.507], [-1.492, 4.306, 8.507], [-10.442, 0.861, 8.507], [-11.934, 3.445, 8.507], [-7.459, 0.861, 8.507], [-8.95, 3.445, 8.507], [-4.475, 0.861, 8.507], [-5.967, 3.445, 8.507], [-1.492, 0.861, 8.507], [-2.983, 3.445, 8.507], [-13.425, 0.861, 8.507], [0.0, 3.445, 8.507], [-11.933, -0.005, 10.009], [-13.427, 2.576, 10.009], [-8.95, -0.0, 10.008], [-10.442, 2.58, 10.009], [-5.968, 0.004, 10.008], [-7.459, 2.587, 10.01], [-2.984, 0.002, 10.009], [-4.474, 2.591, 10.009], [0.001, -0.003, 10.008], [-1.492, 2.584, 10.008], [-11.938, 1.708, 11.563], [-13.422, 4.29, 11.559], [-8.954, 1.723, 11.554], [-10.435, 4.302, 11.51], [-5.956, 1.739, 11.537], [-7.462, 4.305, 11.544], [-2.978, 1.729, 11.53], [-4.48, 4.324, 11.542], [-0.007, 1.713, 11.523], [-1.491, 4.305, 11.542], [-10.439, 0.861, 11.545], [-11.945, 3.428, 11.536], [-7.466, 0.864, 11.51], [-8.947, 3.443, 11.554], [-4.479, 0.877, 11.559], [-5.964, 3.459, 11.563], [-1.493, 0.862, 11.542], [-2.976, 3.454, 11.523], [-13.421, 0.842, 11.544], [-0.005, 3.437, 11.529], [-11.874, 5.116, 12.926], [-13.496, 2.534, 12.916], [-8.949, 5.168, 12.931], [-10.468, 2.625, 12.923], [-6.027, 5.217, 12.925], [-7.435, 2.541, 12.924], [-2.991, 5.174, 12.911], [-4.404, 2.635, 12.914], [0.006, 5.159, 12.91], [-1.491, 2.583, 12.942], [-2.925, 1.41, 14.99], [-14.954, 3.758, 14.995], [-5.042, -0.506, 15.022], [-10.108, 1.631, 15.073], [-7.757, 3.537, 15.079], [-12.834, 0.494, 15.031], [-5.447, 2.1, 15.014], [-2.577, 3.938, 15.038], [-7.608, 0.884, 14.994], [-12.424, 3.054, 15.009], [-10.264, 4.282, 14.993], [-15.302, 1.23, 15.036], [-3.97, 3.275, 17.113], [-1.484, 0.006, 17.069], [-6.503, 1.713, 17.186], [-11.387, 3.499, 17.184], [-8.94, 0.012, 17.111], [-13.909, 1.912, 17.111], [-4.026, 0.712, 17.139], [-1.483, 2.589, 17.033], [-6.426, 4.302, 17.147], [-11.45, 0.909, 17.146], [-8.947, 2.598, 17.142], [-13.864, 4.478, 17.146], [-2.724, 1.738, 19.197], [-15.155, 3.46, 19.197], [-5.21, 0.015, 19.197], [-10.183, 1.738, 19.197], [-7.697, 3.46, 19.197], [-12.669, 0.015, 19.197], [-5.21, 2.599, 19.197], [-2.724, 4.321, 19.197], [-7.697, 0.876, 19.197], [-12.669, 2.599, 19.197], [-10.183, 4.321, 19.197], [-15.155, 0.876, 19.197], [-3.967, 3.46, 21.294], [-1.481, 0.015, 21.294], [-6.454, 1.738, 21.294], [-11.426, 3.46, 21.294], [-8.94, 0.015, 21.294], [-13.912, 1.738, 21.294], [-3.967, 0.876, 21.294], [-1.481, 2.599, 21.294], [-6.454, 4.321, 21.294], [-11.426, 0.876, 21.294], [-8.94, 2.599, 21.294], [-13.912, 4.321, 21.294]]}, "work_of_adhesion_is_capped": "The calculated work to part is larger than the metal's own work of cohesion, so the work of adhesion is the latter. The work to part is the interface's, and a margin of under about 0.1 J/m² doesn't settle which would break first.", "run_times": ["search of a film's placings with PET-MAD (138 atoms): 93 s on 16 vCPUs (AMD EPYC).", "r²SCAN+rVV10 relaxation of a slab, 5 runs (48 to 138 atoms): 56 to 356 s each on 16 vCPUs (AMD EPYC, Intel Xeon)."]}